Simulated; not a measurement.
{"formula": "FePt", "space_group": "C2/m", "property": "orbital make-up of the electronic states", "method": {"name": "r²SCAN, with Löwdin's projections of the states", "program": "our DFT code", "known_error": "In our tests on 61 crystals, our DFT code and VASP agreed within 0.05 eV on a centre and 1 point on a share nine times in ten, but another choice of orbitals often changes a share by 10 to 60% of itself, and typically moves a centre by 0.1 eV, or by 0.3 for an early metal's d and 0.7 for a metal's p."}, "notes": ["Our DFT code projects the states on free atoms' orbitals, made orthogonal by Löwdin's method, and our own script averages over energy, so counts and shares are approximate.", "A shell's centre is the mean energy of the middle 80% of its filled states, over all its element's atoms, and its marks are the means around their 10% and 90% points. Its count includes its share of the bonds, so a formally empty shell has one too.", "Energies are from the Fermi level, and states are counted down to −12 eV. A shell may have gaps between its marks, so its centre is a mean and needn't be a level. Weight in a distant band can pull a mark far out, and the centre too.", "Densities of states are of both spins, and are converged to about 5%, except beside narrow peaks and in dips. Those at the Fermi level are averaged over about 0.1 eV, so beside a steep edge they take in its tail.", "The rest of the states lies in shells that aren't named, such as most elements' outer s, or in no orbital, as between the atoms. Most metals' empty p shells aren't projected on, so their neighbours' counts and shares take in part of that weight.", "These states are calculated without spin–orbit coupling, which would split Pt 5d.", "The remaining notes are on the crystal's structure and ground state.", "r²SCAN puts the magnetic metals Cr, Fe and Co too low in energy beside many of their compounds, so one that has been made can seem unstable, most of all where that element is among its competing phases.", "r²SCAN can give a metal moments that are too large, or that the real one lacks, and can choose the wrong order."], "caution": "The crystal's structure or ground state is in some doubt; see the notes after the results.", "structure": {"cell": {"a": 8.945, "b": 2.727, "c": 4.655, "beta": 99.57}, "sites": [["Fe", "4i", 0.123, 0, 0.3547], ["Pt", "4i", 0.3759, 0, 0.1531]], "relaxed_in": "r²SCAN", "starting_structure": "a calculated one from the Alexandria database"}, "values": {"filled_shells": {"Fe 3d": {"electrons_per_atom": 6.5, "centre_eV": -3.33, "lower_mark_eV": -5.5, "upper_mark_eV": -0.8}, "Pt 5d": {"electrons_per_atom": 9.0, "centre_eV": -3.77, "lower_mark_eV": -6.1, "upper_mark_eV": -1.4}}, "states_at_the_fermi_level_per_eV_per_atom": 0.65, "mean_states_per_eV_per_atom_in_ranges_from_the_fermi_level": {"−1.5 to 0 eV": 0.89, "−0.3 to 0 eV": 0.67, "0 to 0.3 eV": 0.6, "0 to 1.5 eV": 0.81}, "shares_at_the_fermi_level_percent": {"Fe 3d": 59, "Pt 5d": 22, "the rest": 19}, "states_at_the_fermi_level_per_eV_per_atom_of_its_element": {"Fe 3d": 0.78, "Pt 5d": 0.29}}, "ground_state": {"method": "r²SCAN", "program": "our DFT code", "energy_above_hull_meV_per_atom": 63, "magnetic_order": "ferromagnetic"}, "notes_on_the_results": {"notes": ["Within 1.5 eV of the Fermi level the density of states, per eV and atom and averaged over about 0.1 eV, is highest (1.32) at −1.45 eV. Within 1.5 eV of the Fermi level it is lowest (0.56) at +0.25 eV.", "The remaining notes are on the crystal's structure and ground state.", "The crystal lies 63 meV per atom above another structure of this formula, a measured one (COD 1540807) in space group P4/mmm."]}, "run_times": {"this_property": ["Our DFT code, r²SCAN single point with density of states (4 atoms, 1,568 k-points, 8,750-point k-mesh for the density of states, spin-polarised): 63 s on 16 vCPUs (AMD EPYC)."]}}